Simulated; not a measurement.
{"formula": "Er2Si2O7", "space_group": "P2_1/c", "property": "lattice thermal conductivity", "of": {"temperature_K": 600}, "method": {"name": "the phonons' Boltzmann equation with three-phonon, four-phonon and isotope scattering, and wave-like tunnelling between branches, on forces from r²SCAN", "program": "Our DFT code, phono3py 4.13 and FourPhonon 1.3, with our own scripts for the force constants", "known_error": "In our test of r²SCAN near 300 K on 44 crystals that are bonded in three dimensions, it lay typically 13% above single crystals' measured values and 50% above polycrystals', and one in ten was off by a factor of 2."}, "notes": ["The conductivity is a mean over directions, for the perfect lattice as it is at 0 K, whether or not that survives to this temperature.", "The force constants were fitted to the forces in 70 randomly displaced supercells, with Born charges found by perturbation theory in our DFT code with r²SCAN.", "The strongest bonds set the cubic forces' share, which says little of a loosely held atom.", "The carriers' medians are weighted by the heat that each mode carries, and that of the free path needn't be the product of the other two. These medians follow whichever modes still carry the heat, so more scattering can raise them.", "Branches are counted from the lowest at each wavevector.", "The phonons' mesh has 315 wavevectors, and a listed mode's share of the heat is that of all its equivalent wavevectors together. The modes nearest Γ also stand for the longer waves that the mesh misses, so their shares, and those of the lowest frequencies, depend on the mesh. The four-phonon rates are sampled at random, so the lifetime and share of a mode that is scattered mostly that way can be far off.", "Tunnelling between branches is in the conductivity, and is left out of the shares of the heat and of the medians.", "The 4f levels of Er, which scatter phonons and hold heat in a real crystal, are left out.", "Wavevectors q are in the reciprocal axes of the conventional cell.", "Our tests of these vibrations against measurement had no crystal with a partly filled 4f shell in the core.", "The remaining notes are on the crystal's structure and ground state.", "Er is calculated as trivalent, with its 4f electrons held in the core, so their moment and levels are left out. Its PAW file is pslibrary's, regenerated with an added f projector that was set by agreement with VASP.", "The gap in r²SCAN is usually too narrow, but the 4f levels that are left out, above all Pr's and Tb's, can really lie inside a wide gap, and make the real one narrower still."], "caution": "Some of these results are doubtful; see the notes after them.", "values": {"conductivity_W_per_m_K": 3.1, "conductivity_by_axis_W_per_m_K": {"a": 3.1, "b": 2.9, "c": 3.2}, "principal_conductivities_W_per_m_K": [2.8, 2.9, 3.5], "isotopically_pure_conductivity_W_per_m_K": 3.1, "conductivity_in_100_nm_grains_W_per_m_K": 2.4, "conductivity_by_axis_within_one_100_nm_grain_W_per_m_K": {"a": 2.4, "b": 2.2, "c": 2.5}, "frequency_below_which_heat_is_carried_in_100_nm_grains_cm-1": {"50%": 68, "90%": 393}, "percent_of_heat_by_the_lowest_three_branches_in_100_nm_grains": 57, "lattice_thermal_diffusivity_mm2_per_s": 1.1, "isochoric_heat_capacity_MJ_per_m3_K": 2.91, "heat_carriers": {"median_free_path_nm": 25, "median_speed_km_per_s": 2.9, "median_lifetime_ps": 7.2, "percent_of_heat_capacity_that_carries_half_the_heat": 0.44}, "frequency_below_which_heat_is_carried_cm-1": {"50%": 53, "90%": 237}, "percent_of_heat_by_frequency_cm-1": {"0 to 50": 46, "50 to 100": 32, "100 to 150": 7, "150 to 200": 4, "200 to 250": 1, "250 to 300": 1, "300 to 350": 1, "350 to 400": 1, "400 to 450": 1, "450 to 500": 1, "over 500": 5}, "percent_of_heat_by_branch": {"1": 29, "2": 21, "3": 17, "4": 5, "5": 3, "6": 2, "7 to 66": 22}, "modes_that_carry_the_most_heat": [{"branch": 3, "at": "q = (1/9, 0, 0)", "equivalent_wavevectors": 2, "frequency_cm-1": 45, "speed_km_per_s": 5.5, "lifetime_ps": 18, "percent_of_heat": 3.7}, {"branch": 1, "at": "q = (0, 1/5, 0)", "equivalent_wavevectors": 2, "frequency_cm-1": 17, "speed_km_per_s": 2.7, "lifetime_ps": 98, "percent_of_heat": 3.5}, {"branch": 2, "at": "q = (1/9, 1/5, 0)", "equivalent_wavevectors": 4, "frequency_cm-1": 38, "speed_km_per_s": 4.3, "lifetime_ps": 17, "percent_of_heat": 3.4}, {"branch": 1, "at": "q = (1/9, 1/5, 0)", "equivalent_wavevectors": 4, "frequency_cm-1": 30, "speed_km_per_s": 2.8, "lifetime_ps": 35, "percent_of_heat": 3.1}, {"branch": 3, "at": "q = (0, 1/5, 0)", "equivalent_wavevectors": 2, "frequency_cm-1": 41, "speed_km_per_s": 6.1, "lifetime_ps": 16, "percent_of_heat": 3.0}, {"branch": 1, "at": "q = (1/9, 1/5, −1/7)", "equivalent_wavevectors": 4, "frequency_cm-1": 35, "speed_km_per_s": 3.3, "lifetime_ps": 24, "percent_of_heat": 2.9}, {"branch": 1, "at": "q = (1/9, 0, −1/7)", "equivalent_wavevectors": 2, "frequency_cm-1": 31, "speed_km_per_s": 3.6, "lifetime_ps": 30, "percent_of_heat": 2.6}, {"branch": 3, "at": "q = (0, 0, 1/7)", "equivalent_wavevectors": 2, "frequency_cm-1": 53, "speed_km_per_s": 5.9, "lifetime_ps": 9.4, "percent_of_heat": 2.6}], "heat_capacity_weighted_anharmonic_linewidth_percent_of_frequency": 4.0, "cubic_forces_at_classical_thermal_displacements_percent_of_harmonic": 19, "four_phonon_percent_of_heat_carrying_phonons_scattering": 16, "tunnelling_percent_of_conductivity": 16}, "structure": {"cell": {"a": 4.696, "b": 10.723, "c": 5.529, "beta": 96.13}, "sites": [["Er", "4e", 0.3895, 0.1508, 0.5929], ["Si", "4e", 0.1401, 0.6128, 0.3547], ["O", "2a", 0, 0, 0], ["O", "4e", 0.1194, 0.2034, 0.2544], ["O", "4e", 0.2955, 0.5512, 0.1316], ["O", "4e", 0.3778, 0.6836, 0.5405]], "relaxed_in": "r²SCAN", "starting_structure": "a measured one from the Crystallography Open Database"}, "ground_state": {"method": "r²SCAN", "program": "our DFT code", "energy_above_hull_meV_per_atom": 0, "magnetic_order_without_4f_moments": "none"}, "notes_on_the_results": {"notes": ["The direction of the lowest principal value lies 35° from a.", "The conductivity would be 20% higher without four-phonon scattering, and unchanged in the relaxation-time approximation.", "Our own correction for the longest sound waves, which phono3py's mesh samples poorly, gives 14% of the conductivity.", "The grains' walls are taken to scatter every phonon. The conductivity in grains includes 0.50 W/(m K) of tunnelling, which was calculated again with the walls' scattering added to the modes' widths. The values by axis within one grain include tunnelling.", "Tunnelling isn't calculated again for the mean values without four-phonon scattering and with one isotope of each element, but is held at 0.49 W/(m K).", "By the fitted force constants, the lowest optical mode at Γ is 55 cm⁻¹, with 79% of its kinetic energy on Er and 14% on O; and the lowest mode of the waves that double the cell, at q = (0, 1/2, 0), is 39 cm⁻¹, with 73% of its kinetic energy on Er and 18% on O. Under 40 cm⁻¹ the fit can be off by tens of cm⁻¹, and can hide a weak instability. A mode can be low because its atoms are heavy, so these shares needn't show which atom is held most loosely.", "A separate calculation of its harmonic spectrum, by frozen waves, found no imaginary mode at its own wavevectors."]}, "run_times": {"this_property": ["Drawing of randomly displaced supercells: 2 s on 4 vCPUs (Intel Xeon).", "Our DFT code, r²SCAN single point, 15 runs: from 7 s (66 atoms, 2×2×2 k-mesh) to 29 s (110 atoms, 6 k-points) on 16 vCPUs (AMD EPYC), summing to 3.3 min.", "Our DFT code, r²SCAN single point, 5 runs (110 atoms): from 3 s (2×2×2 k-mesh) to 3 s (6 k-points) on one H100 GPU, summing to 16 s.", "Our DFT code, r²SCAN single point, 54 runs: from 12 s (66 atoms, 4 k-points) to 91 s (110 atoms, 2 k-points) on 4 vCPUs, summing to 29 min.", "Our DFT code, r²SCAN DFPT permittivity and Born charges with their ground state (22 atoms, 40 k-points): 3.8 min on 4 vCPUs (Intel Xeon 6975P-C).", "phono3py and FourPhonon, phonon Boltzmann transport with three-phonon scattering and randomly sampled four-phonon processes, after a fit of force constants to given forces (22 atoms, 315 three-phonon q-points): 8.2 min on 16 vCPUs (AMD EPYC).", "Together these used 5.3 vCPU-hours and 16 s of an H100."]}}